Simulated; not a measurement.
{"formula": "Fe4Al13", "space_group": "C2/m", "property": "relaxed structure and ground state", "method": {"name": "RPBE", "program": "dft", "in_general": "The crystal is relaxed with density functional theory in a plane-wave PAW code, using RPBE, a GGA functional, with spin. DFT starts from a learned potential's guess (PET-MAD or PET-OMat) where that lies near the starting structure, and from the starting structure too where the guess goes far. A few collinear magnetic orders are tried wherever a moment survives, and the relaxation keeps the starting symmetry unless such an order lowers it. All this is at 0 K, for perfectly ordered crystals, without zero-point energy, spin–orbit coupling, a Hubbard U or long-range dispersion forces."}, "structure": {"cell": {"a": 15.536, "b": 8.087, "c": 12.513, "beta": 107.69}, "sites": [["Fe", "4i", 0.0979, 0, 0.5147], ["Fe", "4i", 0.0984, 0, 0.8763], ["Fe", "4i", 0.4092, 0, 0.512], ["Fe", "4i", 0.4147, 0, 0.1172], ["Fe", "8j", 0.1802, 0.2934, 0.2222], ["Al", "2a", 0, 0, 0], ["Al", "4h", 0, 0.2497, 0.5], ["Al", "4i", 0.021, 0, 0.6701], ["Al", "4i", 0.1766, 0, 0.2188], ["Al", "4i", 0.195, 0, 0.7274], ["Al", "4i", 0.2591, 0, 0.5386], ["Al", "4i", 0.2628, 0, 0.9648], ["Al", "4i", 0.4129, 0, 0.7117], ["Al", "4i", 0.4263, 0, 0.9198], ["Al", "4i", 0.4347, 0, 0.3268], ["Al", "8j", 0.0078, 0.2334, 0.1699], ["Al", "8j", 0.132, 0.212, 0.3903], ["Al", "8j", 0.1369, 0.2188, 0.0219], ["Al", "8j", 0.1783, 0.2805, 0.8346], ["Al", "8j", 0.1855, 0.2824, 0.6107]], "relaxed_in": "RPBE", "starting_structure": "a calculated one from the Materials Project", "before_relaxation": {"space_group": "C2/m", "cell": {"a": 15.302, "b": 7.987, "c": 12.301, "beta": 107.75}, "sites": [["Fe", "4i", 0.0967, 0, 0.5145], ["Fe", "4i", 0.0979, 0, 0.8763], ["Fe", "4i", 0.4092, 0, 0.5121], ["Fe", "4i", 0.4154, 0, 0.118], ["Fe", "8j", 0.1806, 0.2944, 0.2231], ["Al", "2a", 0, 0, 0], ["Al", "4h", 0, 0.251, 0.5], ["Al", "4i", 0.0206, 0, 0.6709], ["Al", "4i", 0.1748, 0, 0.2184], ["Al", "4i", 0.1942, 0, 0.7283], ["Al", "4i", 0.2599, 0, 0.544], ["Al", "4i", 0.263, 0, 0.9627], ["Al", "4i", 0.4147, 0, 0.7135], ["Al", "4i", 0.426, 0, 0.9202], ["Al", "4i", 0.434, 0, 0.3266], ["Al", "8j", 0.0072, 0.2342, 0.1689], ["Al", "8j", 0.1318, 0.2133, 0.3906], ["Al", "8j", 0.1376, 0.2186, 0.0223], ["Al", "8j", 0.1778, 0.2797, 0.8352], ["Al", "8j", 0.1853, 0.2827, 0.6111]]}}, "values": {"volume_Å3_per_atom": 14.68, "density_g_per_cm3": 3.82, "formation_energy_eV_per_atom": -0.299, "band_gap_eV": 0.0, "magnetic_order": "none"}, "notes_on_the_results": {"notes": ["Relaxed Fe₄Al₁₃: space group C2/m, 51 atoms in the primitive cell, 14.68 Å³ per atom, 3.82 g/cm³", "Neighbours: Fe1 and Fe2 have 10 Al at 2.43 to 2.74 Å. Fe3 has 10 Al at 2.45 to 2.79 Å and 1 Fe at 2.93 Å. Fe4 has 11 Al at 2.48 to 2.88 Å. Fe5 has 9 Al at 2.37 to 2.63 Å. Al1 has 2 Fe at 2.48 Å and 8 Al (4 at 2.72 and 4 at 2.82 Å). Al2 has 4 Fe at 2.50 Å and 8 Al at 2.80 to 2.91 Å. Al3 has 3 Fe (1 at 2.48, 1 at 2.49 and 1 at 2.57 Å) and 7 Al (1 at 2.58, 2 at 2.84 and 4 at 2.88 Å). Al4, Al6 and Al7 have 2 Fe at 2.37 to 2.54 Å and 10 Al at 2.69 to 3.14 Å. Al5 and Al9 have 4 Fe at 2.49 to 2.72 Å and 7 Al at 2.55 to 2.83 Å. Al8 has 4 Fe (1 at 2.48, 2 at 2.51 and 1 at 2.88 Å) and 7 Al at 2.55 to 2.69 Å. Al10 has 3 Fe (1 at 2.47, 1 at 2.55 and 1 at 2.64 Å) and 7 Al at 2.56 to 2.91 Å. Al11 has 3 Fe (1 at 2.46, 1 at 2.57 and 1 at 2.60 Å) and 9 Al at 2.69 to 3.14 Å. Al12, Al14 and Al15 have 3 Fe at 2.48 to 2.79 Å and 9 Al at 2.65 to 3.10 Å. Al13 has 3 Fe (1 at 2.46, 1 at 2.48 and 1 at 2.83 Å) and 9 Al at 2.66 to 3.12 Å.", "Formation energy: −0.299 eV per atom, from ferromagnetic bcc Fe (space group Im-3m) and fcc Al (space group Fm-3m).", "Magnetism: no moments. No lower state came from starting with parallel or opposed spins.", "Band gap (RPBE): none, so it is a metal. The density of states at the Fermi level, averaged over about 0.1 eV, is 0.36 per eV per atom."]}, "run_times": {"this_calculation": ["The learned potential PET-OMat, first guess at the structure, which DFT may not use (51 atoms): 12 s on 4 vCPUs (AMD EPYC).", "RPBE single point, 29 runs: from 10 s (51 atoms, 64 k-points, light settings) to 1.7 min (51 atoms, 64 k-points, spin-polarised, light settings) on 16 vCPUs, summing to 19 min.", "RPBE relaxation, 3 runs (51 atoms): from 55 s (72 k-points, 6 steps) to 80 s (64 k-points, spin-polarised, 7 steps) on 16 vCPUs, summing to 3.5 min.", "RPBE single point, 2 runs (51 atoms, 48 k-points, spin-polarised, light settings): 77 s to 3.7 min each on 16 vCPUs (AMD EPYC).", "RPBE single point with band energies (51 atoms, 72 k-points, bands at 116 k-points): 60 s on 16 vCPUs (AMD EPYC).", "Together these used 7.5 vCPU-hours."]}}